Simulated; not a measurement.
{"formula": "Na4Sr3As4", "space_group": "Immm", "property": "refractive index and optical absorption", "method": {"name": "r²SCAN+rVV10 by independent particles, moved to HSE06's gap, without excitons, local fields, phonons or spin–orbit coupling", "program": "dft", "known_error": "In our tests on 54 crystals with direct gaps over 1.2 eV, it missed the refractive index measured below the gap by 3% on average, while Abbe numbers were about a quarter too high, and absorption near the edge was often only half the measured."}, "notes": ["Local fields, which are strong in a molecule or a molecular ion, would lower the index most along its bonds, and can halve the birefringence.", "Coordinates of k are in the reciprocal axes of the conventional cell."], "caution": "Some of these results are doubtful; see the notes after them.", "values": {"refractive_index_at_long_wavelengths": 2.86, "electronic_permittivity": 8.2, "refractive_index_at_589_nm": 3.17, "refractive_index_at_589_nm_by_polarisation": {"along a": 3.22, "along b": 3.35, "along c": 2.92}, "birefringence_at_long_wavelengths": 0.234, "birefringence_at_589_nm": 0.431, "abbe_number": null, "onset_of_direct_absorption_at_1_per_μm_eV": 0.71, "onset_above_band_gap_eV": 0.3, "onset_of_direct_absorption_at_10_per_μm_eV": 2.31, "direct_absorption_at_589_nm_per_μm": 6.2, "efficiency_of_an_ideal_solar_cell_0.5_μm_thick_by_direct_absorption_percent": 8.1}, "structure": {"cell": {"a": 4.748, "b": 7.586, "c": 15.565}, "sites": [["Na", "8l", 0, 0.2997, 0.3242], ["Sr", "2a", 0, 0, 0], ["Sr", "4j", 0.5, 0, 0.3756], ["As", "4h", 0, 0.167, 0.5], ["As", "4i", 0, 0, 0.2085]], "relaxed_in": "r²SCAN+rVV10", "starting_structure": "a calculated one from the Alexandria database"}, "ground_state": {"method": "r²SCAN+rVV10", "program": "dft", "energy_above_hull_meV_per_atom": 61, "magnetic_order": "none"}, "notes_on_the_results": {"notes": ["Every transition is moved up by 0.33 eV, which makes the least direct gap 0.69 eV, as in HSE06. The band gap in HSE06 is 0.41 eV, and without phonons nothing is absorbed between the two.", "The transition across r²SCAN+rVV10's least direct gap, at a point near k = (0, 0.44, 0), is weak: its Kane energy 2|p|²/m is 0.15 eV, as a mean over polarisations (0.24 along a, 0.00 along b and 0.22 along c). That is summed over the 2 transitions within about 0.03 eV of the lowest. The first transition at that point whose mean Kane energy is 1 eV or more lies 2.03 eV higher.", "The polarisations' onsets lie close together: their spread, from where one reaches 1 per μm to where all do, is 0.05 eV.", "Up to 8 eV, the mean ε₂, smoothed by 0.1 eV, has peaks of 1.1 at 0.8 eV and 14 at 4.0 eV.", "Light of 589 nm lies above the direct gap, so the index there is the real part of a complex one, which we haven't tested and which can change fast with the wavelength. The mean index rises by 0.2322 from 656 to 486 nm, for an Abbe number of 9.4, which doesn't count, since the crystal absorbs at or near those wavelengths.", "Sunlight (AM1.5G) offers 66.9 mA/cm² above the band gap of 0.41 eV, of which a film 500 nm thick on a mirror, with no reflection at its front, absorbs 54.8 by direct transitions. With only the radiative loss of a perfect absorber with that gap, a film's efficiency would be 8.1%.", "Spin–orbit coupling, which is left out, narrows the least direct gap by 0.08 eV, and may move the onsets by as much.", "The onsets share the error of HSE06's gap. In our tests on 27 semiconductors to which it gave under 1 eV, HSE06 missed the measured gap by 0.2 eV on average.", "The remaining notes are on the crystal's structure and ground state.", "In r²SCAN+rVV10, a gap as narrow as this crystal's is often half the real one, or less."]}, "run_times": {"this_property": ["HSE06 single point with band energies, 3 runs (11 atoms, 72 k-points): from 16 s (bands at 8 k-points) to 36 s (bands at 3 k-points) on 16 vCPUs, summing to 71 s.", "r²SCAN+rVV10 single point with independent-particle optics (11 atoms, 135 k-points, 130 bands, k·p interpolation between the k-points): 1.8 min on 4 vCPUs (Intel Xeon).", "r²SCAN+rVV10 single point with independent-particle optics (11 atoms, 135 k-points, 1 k-point for the optics, 30 empty bands): 36 s on 4 vCPUs (Intel Xeon).", "Together these used 28 vCPU-minutes."]}}